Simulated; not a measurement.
{"material": "amorphous Ge₃₆Se₄₂S₂₂", "nominal_atomic_percent": {"Ge": 36.0, "S": 22.0, "Se": 42.0}, "how_its_cells_were_made": "A learned potential (a NEP) cooled 6 melts of about 100 atoms (starting temperature 1200 K) at 0.7 K/ps, under 0.3 GPa, and another, PET-MAD, annealed them. VASP, in r²SCAN+rVV10 without spin, then relaxed each glass's atoms and volume at 0 K. The melts were cooled under a load, which was chosen to bring six trial glasses near their measured densities. So fast a quench leaves more disorder than a real glass has, and the composition may really crystallise or unmix.", "cell": "Number 5 of 6. One cell's values scatter about the glass's.", "atoms_in_the_cell": {"Ge": 36, "S": 22, "Se": 42}, "structure": {"method": "A learned potential's quench, last relaxed in r²SCAN+rVV10 by our DFT code.", "cubic_cell_side_angstrom": 14.155, "positions_angstrom": {"Ge": [[10.46, 12.57, 1.54], [9.69, 2.0, 10.18], [13.64, 10.88, 2.19], [12.49, 5.81, 6.7], [13.48, 13.96, 0.37], [1.48, 9.38, 2.1], [1.76, 7.0, 13.36], [12.09, 13.71, 10.99], [6.32, 8.06, 12.65], [13.98, 5.97, 2.03], [7.12, 5.27, 0.79], [11.5, 2.66, 7.19], [10.02, 11.34, 8.8], [1.41, 13.11, 8.6], [11.85, 8.61, 10.31], [4.34, 6.98, 10.77], [13.92, 8.7, 5.28], [5.65, 2.77, 6.25], [8.33, 11.01, 3.93], [14.1, 3.2, 4.69], [3.23, 8.22, 6.36], [5.53, 1.33, 14.12], [11.98, 4.56, 10.24], [7.08, 2.71, 3.07], [9.44, 3.2, 14.15], [5.27, 5.53, 7.43], [7.87, 13.15, 10.44], [2.21, 1.12, 9.43], [5.09, 10.31, 2.97], [4.06, 13.06, 11.15], [6.35, 8.81, 5.96], [2.57, 1.17, 6.09], [7.66, 10.55, 0.56], [13.18, 12.48, 9.09], [2.17, 1.34, 13.17], [12.47, 6.77, 12.9]], "S": [[10.62, 7.52, 12.02], [4.72, 9.86, 7.04], [3.7, 2.78, 13.71], [6.46, 4.86, 2.86], [0.45, 1.72, 0.44], [2.08, 2.57, 7.76], [0.46, 12.87, 1.97], [7.74, 1.17, 10.92], [13.21, 10.66, 10.27], [11.63, 12.22, 7.48], [11.45, 0.37, 1.1], [11.98, 7.65, 5.54], [5.44, 10.71, 0.77], [4.52, 9.03, 11.62], [7.61, 2.57, 5.28], [10.69, 4.56, 6.36], [1.46, 5.31, 0.7], [11.22, 1.45, 11.75], [4.74, 0.74, 6.08], [8.59, 12.59, 0.29], [3.06, 5.7, 12.07], [8.06, 9.45, 12.8]], "Se": [[8.55, 9.79, 5.94], [12.36, 7.34, 1.08], [2.99, 13.25, 13.3], [1.02, 9.07, 7.22], [13.57, 12.7, 12.55], [2.82, 11.55, 9.72], [5.6, 7.07, 0.49], [3.41, 6.56, 8.58], [12.79, 4.16, 2.93], [9.78, 1.23, 7.94], [2.81, 10.79, 3.5], [1.97, 2.19, 4.01], [9.19, 2.18, 2.26], [6.17, 12.08, 11.73], [10.02, 12.12, 11.11], [6.07, 3.57, 8.48], [13.06, 2.9, 8.94], [4.47, 0.94, 10.08], [6.94, 3.4, 13.47], [0.5, 5.01, 6.13], [12.81, 6.47, 9.01], [6.64, 6.4, 10.97], [9.98, 12.71, 3.87], [7.9, 12.29, 8.22], [6.24, 12.1, 3.98], [9.6, 4.36, 10.3], [13.14, 10.79, 4.52], [11.72, 10.66, 0.84], [12.86, 4.47, 12.45], [9.37, 5.67, 0.53], [0.1, 8.05, 11.99], [0.94, 1.95, 11.22], [1.17, 7.43, 3.61], [8.66, 9.34, 2.29], [1.62, 13.16, 6.23], [4.27, 4.58, 5.51], [5.62, 8.14, 3.79], [2.78, 8.94, 0.21], [7.16, 6.84, 7.02], [5.32, 1.33, 2.47], [9.86, 9.02, 8.96], [12.71, 1.46, 5.55]]}}, "density": {"method": "The volume that VASP's r²SCAN+rVV10 gave after the learned potential's quench.", "known_error": "It was about 4% under the measured density in 32 chalcogenide glasses and films.", "g_per_cm3": 3.89}, "thermal_conductivity": {"method": "Calculated by the harmonic theory of Allen and Feldman, in r²SCAN+rVV10 without spin, by our plane-wave PAW DFT code. That relaxed the cell's atoms again at its volume, to 0.003 eV/Å, and found its force constants by perturbation theory, at 300 eV and Γ. They were interpolated to 4×4×4 wavevectors, with the long-ranged forces of the Born charges. A mode's diffusivity sums its couplings to the others by the heat flux, and we gave that sum's delta function a Gaussian's standard deviation of 0.49 meV, which is four spacings of the lower half of the modes. The modes have Bose–Einstein statistics, and the structure is frozen at every temperature. Anharmonicity, the long free paths of sound waves, any electrons' heat and a film's interfaces are left out.", "known_error": "It usually reads low, and it failed its check on changes. For about 35 chalcogenide glasses and films at room temperature, it gave a median of about 0.75 of the measured value, and 0.6 to 1.15 for eight in ten. Most bulk selenides read about 0.7, as did Ge₂Sb₂Te₅, the best-measured film, while one laboratory's films and two Te-rich glasses mostly read high. It followed the changes among bulk Ge–Ga–Se glasses, but among like tellurides it did worse than assuming none. Other temperatures are unchecked, and many such glasses soften or crystallise below 600 K.", "cautions": ["Some of these results are doubtful; see the notes after them."], "at_300_k_w_per_m_k": 0.173, "along_x_y_and_z_at_300_k_w_per_m_k": [0.197, 0.147, 0.173], "by_temperature_w_per_m_k": {"100 K": 0.148, "150 K": 0.161, "200 K": 0.167, "250 K": 0.171, "300 K": 0.173, "400 K": 0.175, "500 K": 0.176, "600 K": 0.176}, "notes_on_the_results": {"cautions": ["In this cell, some interpolated modes away from Γ are imaginary, and are left out."]}}, "dielectric_response": {"method": "Perturbation theory in r²SCAN+rVV10 by our DFT code, on one shifted k-point, with the ions' part from the harmonic modes at Γ. One soft mode can dominate that part in a cell.", "known_error": "These weren't checked against measurements, and defect levels in a quenched cell's gap can inflate them. In 99 chalcogenide cells the electronic constant was a median 6% above that of a method in VASP, and the static one 9%.", "electronic_dielectric_constant": 6.52, "static_dielectric_constant": 9.91, "mean_born_charges_e": {"Ge": 2.37, "S": -1.6, "Se": -1.19}}, "run_times": ["r²SCAN+rVV10 relaxation, perturbation theory with a field and Allen–Feldman sums in our DFT code (100 atoms): 1,017 s on 16 vCPUs (AMD EPYC)."]}